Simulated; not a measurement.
{"formula": "La4Pd12Ag", "space_group": "Im-3m", "property": "optical response and colour of a metal", "method": {"name": "r²SCAN", "program": "dft", "known_error": "In our tests on 21 metals, its reflectance near 633 nm missed the measured one by 4 percentage points in the median, but by 19 to 28 in copper, TiN and AuAl₂, and in an earlier test by 38 in VN."}, "notes": ["The spectrum is that of independent particles, without local fields or spin–orbit coupling. The free electrons' damping isn't calculated, but taken as 0.1 eV. The transitions between bands are smeared by 0.1 eV, and their lifetimes, which would smooth peaks and dips, are left out.", "A reflectance is a flat surface's at normal incidence, and the colour is that of its mirror reflection in daylight. They and ε are means over polarisations. The film is free-standing and has that mean ε, and the sunlight is AM1.5G. The sphere is far smaller than the wavelength, and a value for a range is a mean over photon energy.", "r²SCAN misplaces the f levels of La, so the transitions from or to them are unreliable.", "The lowest plasmon is taken as the first energy at which ε₁ rises through zero with an ε₂ under 2, or under 5 if that zero is sharp. The strongest peak of energy loss can lie far higher. Over 8 eV ε₁ often grazes zero, so the plasmon can be many eV wide, and another zero could have counted. Its energy hasn't been tested against measurement."], "values": {"unscreened_plasma_energy_of_free_electrons_eV": 3.68, "lowest_plasmon_eV": 9.73, "interband_onset_eV": null, "reflectance_percent": {"450 nm": 52, "550 nm": 47, "633 nm": 48, "650 nm": 48}, "permittivity_at_633_nm": {"ε1": 10, "ε2": 19}, "interband_ε2": {"0.5 eV": 17, "0.75 eV": 12, "1 eV": 12, "1.25 eV": 14, "1.5 eV": 21, "2 eV": 19, "3 eV": 18, "5 eV": 9.6}, "colour_CIELAB": {"L*": 75, "a*": 1, "b*": -3, "C*": 3}, "sunlight_absorbed_by_an_opaque_piece_percent": 51, "daylight_through_a_10_nm_film_percent": 23, "absorption_of_a_small_sphere_in_water_um2_per_um3": {"400 to 700 nm": 11, "700 to 1350 nm": 4.6}, "mean_interband_ε2_from_800_to_2500_nm": 15}, "structure": {"cell": {"a": 8.658}, "sites": [["La", "8c", 0.25, 0.25, 0.25], ["Pd", "12d", 0.25, 0, 0.5], ["Pd", "12e", 0.3034, 0, 0], ["Ag", "2a", 0, 0, 0]], "relaxed_in": "r²SCAN", "starting_structure": "a calculated one from the Alexandria database"}, "ground_state": {"method": "r²SCAN", "program": "dft", "energy_above_hull_meV_per_atom": 9, "magnetic_order": "none"}, "notes_on_the_results": {"notes": ["The mean ε₁ first rises through zero at 0.81 eV, but with an ε₂ of 13 that is too damped to count as a plasmon. The lowest zero that is sharp, or has little loss, is the plasmon at 9.73 eV.", "Up to 8 eV, the mean ε₂ of the transitions between bands has a local peak of 21 at 2.7 eV. It is already over 1 at 0.3 eV, the lowest energy that is looked at, so no onset is given. A clear window, in which it stays under 1 just above the plasmon, is looked for only where the plasmon lies under 5 eV.", "Between 0.5 and 5 eV, a small sphere of it in water absorbs with its most prominent peak at 0.80 eV, where its cross-section for each volume is 6.5 μm² per μm³ and ε is −1.1 + 13i. By 5 eV that cross-section has risen further, to 56. The sphere's plasmon needs ε₁ near −3.5 and a small ε₂."]}, "run_times": {"this_property": ["r²SCAN single point with independent-particle optics (17 atoms, 6×6×6 k-mesh, 342 bands, k·p interpolation between the k-points): 2.4 min on 4 vCPUs (AMD EPYC)."]}}